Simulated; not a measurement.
{"series": "elimination from an adsorbed fragment, as the crystal changes (reaction: NH₂* + H* → NH* + H₂(g); face: (10-10); cover of the other sites: none; site: two bonded surface atoms)", "what_changes": "the crystal", "about": "These values are gathered from the members' own records, and the series may have further members that aren't given here. A pair of members is compared in the methods that have both. The methods disagree on it if two put it in opposite orders, each by more than any stated margin, and it's otherwise too close to tell if one is within that margin. Signs are counted likewise. A percentage is null where the mean size is within the margin. Agreement between methods doesn't show that they're right.", "quantities": [{"quantity": "the barrier from the lowest earlier minimum on the surface to the saddle, in eV"}, {"quantity": "the largest rise on the whole way from the reactants to the products, any desorption included, in eV"}, {"quantity": "the reaction energy, in eV", "methods_and_checks": ["Plane-wave PAW DFT on slabs in the DFT code, with no zero-point terms. A learned potential proposed the structures, r²SCAN+rVV10 converged them, and any other method is a single point on those. This sort of step hasn't been checked against measurements. Where 17 of our saddles' energies from the gas were set against experiments, mostly for small molecules on silicon and metals, r²SCAN+rVV10 was off by 0.38 eV on average (70% of their mean size), and too low in 16. On the same structures the error was 0.30 eV (55%) in rev-vdW-DF2, 0.28 eV (51%) in RPBE. RPBE has no dispersion term, so can put a state that dispersion binds, as it does a large adsorbed molecule, far too high. The methods' agreement is therefore also counted without it."], "members": [{"member": "AlN, at two bonded surface atoms (Al–NH₂ and N–H)", "note": "Its own record lists a doubt.", "r²SCAN+rVV10": 4.17, "HSE06-D3(BJ)": 4.2, "rev-vdW-DF2": 3.91, "RPBE": 3.81}, {"member": "GaN, at two bonded surface atoms (Ga–NH₂ and N–H)", "r²SCAN+rVV10": 3.89, "HSE06-D3(BJ)": 3.98, "rev-vdW-DF2": 3.61, "RPBE": 3.55, "ωB97M-V": 3.99}, {"member": "InN, at two bonded surface atoms (In–NH₂ and N–H)", "note": "Its own record lists a doubt.", "r²SCAN+rVV10": 3.93, "HSE06-D3(BJ)": 4.12, "rev-vdW-DF2": 3.37, "RPBE": 3.25}], "agreement": {"margin": 0.03, "all methods but RPBE": {"on_each_member's_sign": {"agree": 3, "disagree": 0}, "on_each_pair's_order": {"agree": 2, "disagree": 1}}, "all methods": {"on_each_member's_sign": {"agree": 3, "disagree": 0}, "on_each_pair's_order": {"agree": 2, "disagree": 1}}, "HSE06-D3(BJ) against r²SCAN+rVV10": {"on_each_member's_sign": {"agree": 3, "disagree": 0}, "on_each_pair's_order": {"agree": 3, "disagree": 0}, "mean_difference": 0.103, "mean_absolute_difference_as_percent_of_the_mean_size": 2.6, "mean_absolute_difference_in_changes_between_members_as_percent_of_their_mean_size": 57.1}, "rev-vdW-DF2 against r²SCAN+rVV10": {"on_each_member's_sign": {"agree": 3, "disagree": 0}, "on_each_pair's_order": {"agree": 2, "disagree": 1}, "mean_difference": -0.367, "mean_absolute_difference_as_percent_of_the_mean_size": 9.2, "mean_absolute_difference_in_changes_between_members_as_percent_of_their_mean_size": 107.1}, "RPBE against r²SCAN+rVV10": {"on_each_member's_sign": {"agree": 3, "disagree": 0}, "on_each_pair's_order": {"agree": 2, "disagree": 1}, "mean_difference": -0.46, "mean_absolute_difference_as_percent_of_the_mean_size": 11.5, "mean_absolute_difference_in_changes_between_members_as_percent_of_their_mean_size": 121.4}}}]}